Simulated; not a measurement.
{"formula": "CaZnOS", "space_group": "P6_3mc", "property": "self-trapping of a carrier as a small polaron", "of": {"carrier": "hole"}, "method": {"name": "r²SCAN supercell at one k-point, searched from several distortions in PBEsol, with the carrier's self-interaction avoided by taking its energy from an orbital of the distorted, neutral cell and its forces from a run with a twentieth of it, and corrected for the cell's size", "program": "VASP 6.6.1, with our DFT code for the permittivities, and pydefect 0.10.1 for the correction", "known_error": "In 34 cases in oxides and halides, of which only three were free holes, it agreed with measurement on whether a carrier traps itself."}, "notes": ["The remaining notes are on the crystal's structure and ground state.", "The gap in r²SCAN is typically 20 to 30% too narrow, by our tests."], "caution": "Some of these results are doubtful; see the notes after them.", "structure": {"cell": {"a": 3.75, "c": 11.333}, "sites": [["Ca", "2b", "1/3", "2/3", 0], ["Zn", "2a", 0, 0, 0.229], ["O", "2a", 0, 0, 0.0616], ["S", "2b", "1/3", "2/3", 0.3107]], "relaxed_in": "r²SCAN", "starting_structure": "a calculated one from the Materials Project"}, "values": {"trapping_energy_eV": 0.0}, "ground_state": {"method": "r²SCAN", "program": "our DFT code", "energy_above_hull_meV_per_atom": 5, "magnetic_order": "none"}, "notes_on_the_results": {"notes": ["The supercell has 56 atoms, and its images lie 9.9 Å apart. In that cell, at one mean-value k-point, away from Γ, VASP relaxed four starting distortions with PBEsol, and then with r²SCAN the two lowest that stayed localised and the likeliest that didn't. In r²SCAN, at that k-point, the undistorted cell's highest filled orbital is 64% on S, 22% on Zn and 13% on O, counting only what lies within spheres about the atoms.", "No self-trapped hole was found. Held on a pair of S that were 3.75 Å apart, it costs 0.06 eV more than a free hole at the valence-band top, and is on the verge of spreading out. So the trapping energy is given as 0, though that cost is within this method's error. A large polaron, wider than the cell, isn't ruled out.", "A starting distortion around a single atom was calculated for S, Zn and O, and for no other element. The valence-band top is mixed with Zn's 3d levels, which r²SCAN puts too high. That favours a free hole, so a hole that would trap itself may have been missed."]}, "run_times": {"this_property": ["Our DFT code, r²SCAN single point (8 atoms, 72 k-points): 8 s on 4 vCPUs (Intel Xeon Platinum 8223CL).", "Our DFT code, r²SCAN DFPT Γ-point phonons, permittivity and Born charges with their ground state (8 atoms, 72 k-points, further k-points of its own for the field's response): 42 s on 4 vCPUs (AMD EPYC).", "pydefect, finite-size charge corrections, 7 runs: 2 to 4 s each on 4 vCPUs, summing to 22 s."]}}